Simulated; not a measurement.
{"formula": "Fe2NbTe3", "space_group": "P2_1/m", "property": "magnetic ground state among collinear orders", "method": {"name": "r²SCAN+rVV10", "program": "dft", "known_error": "On metals of V to Ni other than oxides and halides in our tests, it told rightly whether a magnet has a net moment or is an antiferromagnet in 82 of 96, made strong magnets' net moments 14% too large on average, and gave moments to 13 of 22 that have no magnetic order. Its competing phases and elements may have used any of our builds. Put on one zero, their energies agreed within 0.13 meV per atom in nine of ten, but about one magnetic run in fifty ended in another state."}, "notes": ["The moments are spins alone, and a site's is that within a sphere whose radius is about 0.4 of its atom's shortest bond.", "A label such as Fe1 counts that element's sites, in the structure's order.", "The values with spin–orbit coupling rest on a further run, with no atom moved and the spins started along c. All the others leave it out.", "Moments that are too large can reverse the polarisation's sign, as they do in iron.", "In our tests, without rVV10, r²SCAN made most magnetic metals' net moments too large, a few by over half. A weak moment can be several times too large, and even a large one may not be real.", "r²SCAN puts the magnetic metals Cr, Fe and Co too low in energy beside many of their compounds, so this crystal's energy above the hull may be too high."], "caution": "Some of these results are doubtful; see the notes after them.", "structure": {"cell": {"a": 7.885, "b": 3.692, "c": 10.427, "beta": 107.5}, "sites": [["Fe", "2e", 0.0354, 0.25, 0.4404], ["Fe", "2e", 0.5891, 0.25, 0.0853], ["Nb", "2e", 0.2381, 0.25, 0.7101], ["Te", "2e", 0.5982, 0.25, 0.8349], ["Te", "2e", 0.7133, 0.25, 0.49], ["Te", "2e", 0.939, 0.25, 0.1734]], "relaxed_in": "r²SCAN+rVV10", "starting_structure": "a calculated one from the Alexandria database"}, "values": {"magnetic_order": "ferrimagnetic", "kind_of_order_is_decided_in_this_method": false, "net_moment_μB_per_formula_unit": 4.75, "magnetisation_T": 0.38, "site_moments_μB": {"Fe1": 2.66, "Fe2": 2.84, "Nb": -0.54}, "spin_polarisation_at_fermi_level_percent": -44, "with_spin_orbit": {"sizes_of_spin_moments_μB": {"Fe": {"from": 2.66, "to": 2.84}, "Nb": 0.54}, "net_spin_moment_μB_per_formula_unit": 4.75}, "without_it_on_the_same_k_points": {"sizes_of_spin_moments_μB": {"Fe": {"from": 2.66, "to": 2.84}, "Nb": 0.54}, "net_spin_moment_μB_per_formula_unit": 4.75}, "list_of_orders": [{"order": "parallel spins on Fe1 and Fe2 with Nb opposed", "energy_meV_per_magnetic_atom": 0}, {"order": "spins opposed in none of the Fe1–Fe1 pairs at 2.38 Å, none of the Fe2–Fe2 pairs at 2.65 Å, none of the Fe1–Fe2 pairs at 4.27 Å and all at 6.52 Å", "energy_meV_per_magnetic_atom": 1.0}, {"order": "spins opposed in none of the Fe1–Fe1 pairs at 2.38 Å, all of the Fe2–Fe2 pairs at 2.65 Å, none of the Fe1–Fe2 pairs at 4.27 Å and none at 6.52 Å", "energy_meV_per_magnetic_atom": 61}, {"order": "spins opposed in all of the Fe1–Fe1 pairs at 2.38 Å, none of the Fe2–Fe2 pairs at 2.65 Å, none of the Fe1–Fe2 pairs at 4.27 Å and all at 6.52 Å (0.3 μB on Nb)", "energy_meV_per_magnetic_atom": 145}]}, "ground_state": {"method": "r²SCAN+rVV10", "program": "dft", "energy_above_hull_meV_per_atom": 21}, "notes_on_the_results": {"notes": ["By their coarse meshes of k-points, the list's energies can be several meV off.", "The polarisation is averaged over about 0.1 eV, and is negative since it favours the minority spin.", "The magnetic order is undecided, since the lowest states are too close to rank with confidence. One of them has opposed spins and no net moment, and the values are for another. Spins are parallel out to 2.65 Å, and opposed in all of the Fe1–Nb pairs at 2.79 Å and in all of the Fe2–Nb pairs at 2.84 Å.", "This is the lowest state found from 29 collinear starts. The list's distances and energies, per Fe or Nb atom, are from rougher runs with fewer k-points, on the structure relaxed from parallel spins. With the two compared states relaxed and with the full k-points, the best other state whose large spins aren't parallel lies 0.9 meV per Fe or Nb atom higher. The list leaves out further states, from +64 up."]}}